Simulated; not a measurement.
{"formula": "Pd6Cu3In", "space_group": "P2_1/m", "property": "orbital make-up of the electronic states", "method": {"name": "r²SCAN, with Löwdin's projections of the states", "program": "our DFT code", "known_error": "In our tests on 61 crystals, our DFT code and VASP agreed within 0.05 eV on a centre and 1 point on a share nine times in ten, but another choice of orbitals often changes a share by 10 to 60% of itself, and typically moves a centre by 0.1 eV, or by 0.3 for an early metal's d and 0.7 for a metal's p."}, "notes": ["Our DFT code projects the states on free atoms' orbitals, made orthogonal by Löwdin's method, and our own script averages over energy, so counts and shares are approximate.", "A shell's centre is the mean energy of the middle 80% of its filled states, over all its element's atoms, and its marks are the means around their 10% and 90% points. Its count includes its share of the bonds, so a formally empty shell has one too.", "Energies are from the Fermi level, and states are counted down to −12 eV, or −17 for In 5s and In 5p. A shell may have gaps between its marks, so its centre is a mean and needn't be a level. Weight in a distant band can pull a mark far out, and the centre too.", "Densities of states are of both spins, and are converged to about 5%, except beside narrow peaks and in dips. Those at the Fermi level are averaged over about 0.1 eV, so beside a steep edge they take in its tail.", "The rest of the states lies in shells that aren't named, such as most elements' outer s, or in no orbital, as between the atoms. Most metals' empty p shells aren't projected on, so their neighbours' counts and shares take in part of that weight.", "These states are calculated without spin–orbit coupling, which would split In 5p."], "structure": {"cell": {"a": 7.612, "b": 4.266, "c": 9.121, "beta": 103.45}, "sites": [["Pd", "2e", 0.0406, 0.25, 0.3969], ["Pd", "2e", 0.2393, 0.25, 0.9791], ["Pd", "2e", 0.3436, 0.25, 0.2907], ["Pd", "2e", 0.4373, 0.25, 0.5876], ["Pd", "2e", 0.6707, 0.25, 0.2091], ["Pd", "2e", 0.8769, 0.25, 0.8032], ["Cu", "2e", 0.1479, 0.25, 0.684], ["Cu", "2e", 0.7541, 0.25, 0.5104], ["Cu", "2e", 0.9582, 0.25, 0.0985], ["In", "2e", 0.5614, 0.25, 0.886]], "relaxed_in": "r²SCAN", "starting_structure": "a calculated one from the Alexandria database"}, "values": {"filled_shells": {"Pd 4d": {"electrons_per_atom": 9.4, "centre_eV": -2.58, "lower_mark_eV": -4.5, "upper_mark_eV": -0.7}, "Cu 3d": {"electrons_per_atom": 9.8, "centre_eV": -2.03, "lower_mark_eV": -3.7, "upper_mark_eV": -0.9}, "In 5s": {"electrons_per_atom": 1.1, "centre_eV": -6.31, "lower_mark_eV": -8.4, "upper_mark_eV": -1.6}, "In 5p": {"electrons_per_atom": 2.0, "centre_eV": -3.83, "lower_mark_eV": -6.4, "upper_mark_eV": -1.1}}, "states_at_the_fermi_level_per_eV_per_atom": 0.3, "mean_states_per_eV_per_atom_in_ranges_from_the_fermi_level": {"−1.5 to 0 eV": 1.93, "−0.3 to 0 eV": 0.5, "0 to 0.3 eV": 0.31, "0 to 1.5 eV": 0.29}, "shares_at_the_fermi_level_percent": {"Pd 4d": 51, "Cu 3d": 16, "In 5p": 8, "In 5s": 2, "the rest": 23}, "states_at_the_fermi_level_per_eV_per_atom_of_its_element": {"Pd 4d": 0.25, "Cu 3d": 0.16, "In 5s": 0.072, "In 5p": 0.24}}, "ground_state": {"method": "r²SCAN", "program": "our DFT code", "energy_above_hull_meV_per_atom": 38, "magnetic_order": "none"}, "notes_on_the_results": {"notes": ["Within 1.5 eV of the Fermi level the density of states, per eV and atom and averaged over about 0.1 eV, is highest (3.30) at −1.35 eV. It stays above half of that from −1.83 to −0.53 eV, which reaches beyond those 1.5 eV. Within 1.5 eV of the Fermi level it is lowest (0.20) at +0.45 eV."]}, "run_times": {"this_property": ["Our DFT code, r²SCAN single point with density of states (20 atoms, 160 k-points, 1,152-point k-mesh for the density of states): 3.6 min on 16 vCPUs (Intel Xeon)."]}}